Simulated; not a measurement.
{"subject": "Diffusion of one Ta adatom on monolayer 1T-ZrS₂", "series": ["Adatoms on monolayer 1T-ZrS₂, in which the adatom changes", "Ta adatoms on free-standing monolayers, in which the monolayer changes"], "substrate": "The cell has Zr₁₆S₃₂ and one adatom, in 14.71 × 14.71 Å at 60°, and is 18.4 Å high. The sheet is free-standing, with no atom held, and its unstrained r²SCAN+rVV10 lattice constant is 3.678 Å. The clean slab was relaxed in each semilocal method, also from one random shake, which found nothing lower by over 0.02 eV.", "method": {"r²SCAN+rVV10": "Plane-wave PAW in the DFT code, with a cutoff of 450 eV (the middle of a smooth one), 2 × 2 k-points centred on Γ, Gaussian smearing of 0.01 eV extrapolated to zero, and a dipole correction. Spin is collinear, with a free moment. Each site and saddle is converged to 0.03 eV/Å on DFT's own forces, and each saddle's DFT curvature along its path is negative or nearly zero, unless a doubt says otherwise. Forces had an SCF tolerance of 1e-6 eV an atom, which is looser than the default. Each energy had the default, and the program's search for lower electronic states.", "rev-vdW-DF2": "Converged in the same way at its own lattice constant (-0.4%), with a cutoff of 420 eV. Its points began at r²SCAN+rVV10's, and it had no search of its own for other sites or paths.", "PBEsol": "Converged in the same way at its own lattice constant (-1.2%), with a cutoff of 420 eV. Its points began at r²SCAN+rVV10's, and it had no search of its own for other sites or paths.", "HSE06+D3(BJ)": "Single points on r²SCAN+rVV10's structures, at 420 eV, with the search for lower electronic states. D3 has its published weights, under which its coefficients can jump along a path, so the barriers are HSE06's without it. Only each route's highest saddle was repeated.", "search": "The learned potential PET-MAD-S v1.6.0 and then PET-OMat-S v1.0.0, corrected to this case's 26 r²SCAN+rVV10 points, proposed the structures. From 8 unlike places it found 3 sites and traced 2 paths between sites. Exchange with the surface's atoms isn't covered. Every energy here is DFT's, but which sites a saddle joins, and the stability of each point in other directions, rest on that corrected potential.", "left_out": "The energies have no zero-point or thermal part, and no spin–orbit coupling. The cell is neutral, and the surface has no defects but those named."}, "known_errors": ["Against 87 measured barriers on flat faces, mostly of metals, r²SCAN+rVV10's median error is 26% (0.08 eV), more often too high than too low, which misses our mark of 20%. Between cases that share an adatom or a substrate and differ by over 0.1 eV, it has the right order in 169 of 186 pairs, with a mean error of 47% of the mean difference. The measurements have errors too, and those of different laboratories sometimes differ severalfold. Only 9 of them aren't on metals (Ge(001), Si(001), TiO2(110), graphene), and there the median error is 31% (0.09 eV), or 26% in PBEsol.", "Against 26 measured adsorption energies of metal atoms, nearly all on metals, r²SCAN+rVV10's median error is 26% (0.53 eV; always guessing the measured median gives 15%), and it binds too strongly in 21. That misses our mark of 10%.", "A harder search from other starts, begun on another potential, was made for 10 random cases of this sort. It changed 1 of 8 barriers by over 0.03 eV (+0.03 eV), and 1 more had a value in only one of the searches. Rearranged structures are only met by chance, and it met one over 0.1 eV below the usual search's lowest in none of those cases. In one its lowest site was 0.4 eV (15%) higher.", "In 5 random cases on sheets, a wider cell changed barriers by a mean of 0.01 eV (2% of their mean size) and at most 0.02 eV, and adsorption energies by a mean of 0.03 eV (1% of their mean size) and at most 0.08 eV. In 1 case the larger cell gave no barrier."], "meanings": "An adsorption energy is from the clean slab and the free atom, and is negative where the atom binds. A barrier for hopping is the highest saddle on the lowest route that was found from the adatom's lowest site to a copy of it, less that site's energy. A structure counts as rearranged, and not as a site, if an atom of the slab has left its place, or if the adatom lies over 2 Å below where it would touch the slab from above (by covalent radii).", "doubts": ["Some of these results are doubtful; see the notes after them."], "energies_eV": {"barrier for hopping, in the easiest direction": {"r²SCAN+rVV10": 1.111, "rev-vdW-DF2": 0.972, "PBEsol": 1.022, "HSE06": 1.272}, "adsorption energy": {"r²SCAN+rVV10": -5.803, "rev-vdW-DF2": -6.061, "PBEsol": -6.92, "HSE06+D3(BJ)": -5.823}}, "agreement_between_methods": ["The barrier for hopping spans 0.300 eV among these 4 methods, or 27% of their mean size.", "The adsorption energy spans 1.117 eV among these 4 methods, or 18% of their mean size.", "They agree on the sign of each energy that more than one of them gives."], "rates_per_second": {"about": "At 25, 100, 250 and 400 °C, for crossing one copy of that saddle from the site that its barrier counts from, by transition-state theory with no tunnelling or recrossing. Every method takes r²SCAN+rVV10's prefactors, which treat the adatom alone, on a held slab, as a quantum harmonic oscillator. The prefactors haven't been checked against measurements, and an error of 0.1 eV in a barrier changes a rate 49-fold at 25 °C and 5.6-fold at 400 °C.", "hopping, in the easiest direction": {"prefactor": "4.4e12, 4.4e12, 4.3e12, 4.3e12 (from vibrations of 4.3, 4.7 and 5.0 THz at the site, and 4.1 and 5.7 THz across the saddle)", "r²SCAN+rVV10": "7.3e-7, 4.3e-3, 8.6e1, 2.1e4", "rev-vdW-DF2": "1.6e-4, 3.2e-1, 1.9e3, 2.3e5", "PBEsol": "2.3e-5, 6.9e-2, 6.2e2, 9.6e4", "HSE06": "1.4e-9, 2.9e-5, 2.4e0, 1.3e3", "fastest_over_slowest": "1.2e5, 1.1e4, 7.8e2, 1.8e2"}}, "routes_in_r²SCAN+rVV10": {"barrier for hopping, in the easiest direction": "Routes of this height span the whole plane. On the corrected potential one of them has 2 moves, of 1.9 and 2.0 Å, and advances by (-1.8, -3.2) Å."}, "sites_and_saddles_in_r²SCAN+rVV10": {"lowest site": {"place": "the site above a chalcogen of the lower plane", "nearest_neighbours_A": "3 S at 2.33, 2 Zr at 2.97, 1 Zr at 3.16", "height_over_the_clean_slab's_outermost_atom_A": 0.78, "most_displaced_atom_of_the_slab": "S, by 0.21 Å", "adatom's_Bader_charge_e": 1.15, "adatom's_Hirshfeld_moment_muB": 0.39, "cell's_moment_muB": 1.0, "highest_filled_and_lowest_empty_level_at_the_sampled_k_points_from_the_vacuum_eV": {"r²SCAN+rVV10": [-5.29, -5.09], "HSE06+D3(BJ)": [-5.45, -4.87]}, "atoms_around_the_adatom_A": "Ta 0.00 0.00 0.00; S -1.98 -1.05 -0.65; S -0.08 2.24 -0.65; S 1.94 -1.12 -0.65; Zr 1.72 1.04 -2.19; Zr -0.04 -2.00 -2.19; Zr -1.86 1.07 -2.32; S -0.02 0.02 -3.79"}, "saddle of the hop": {"energy_over_the_lowest_site_eV": 1.111, "nearest_neighbours_A": "1 S at 2.28, 1 S at 2.36, 1 S at 2.54, 1 Zr at 2.74, 1 S at 3.03, 1 Zr at 3.07", "height_over_the_clean_slab's_outermost_atom_A": 0.32, "most_displaced_atom_of_the_slab": "S, by 0.91 Å, with its neighbours 1 Ta at 2.28, 1 Zr at 2.65, 1 Zr at 2.70 Å", "adatom's_Bader_charge_e": 1.16, "adatom's_Hirshfeld_moment_muB": 0.05, "cell's_moment_muB": 0.5, "adatom's_rough_share_of_the_motion_along_the_path": 0.57, "atoms_around_the_adatom_A": "Ta 0.00 0.00 0.00; S 1.44 1.75 0.27; S -1.00 -2.03 -0.67; S -2.27 1.05 -0.44; Zr -0.91 0.15 -2.58; S 2.41 -1.84 -0.21; Zr 2.55 0.27 -1.69; Zr 0.94 -3.01 -2.07; S 1.13 -0.91 -3.59; Zr 0.97 3.50 -1.66"}, "other site 1": {"energy_over_the_lowest_site_eV": 0.819, "nearest_neighbours_A": "1 S at 2.30, 1 S at 2.38, 1 S at 2.39, 1 Zr at 2.66", "height_over_the_clean_slab's_outermost_atom_A": 0.43, "most_displaced_atom_of_the_slab": "S, by 0.97 Å, with its neighbours 1 Ta at 2.30, 1 Zr at 2.64, 1 Zr at 2.66 Å", "adatom's_Bader_charge_e": 1.1, "adatom's_Hirshfeld_moment_muB": 0.43, "cell's_moment_muB": 1.0, "highest_filled_and_lowest_empty_level_at_the_sampled_k_points_from_the_vacuum_eV": {"r²SCAN+rVV10": [-5.17, -5.0]}, "atoms_around_the_adatom_A": "Ta 0.00 0.00 0.00; S -2.02 1.06 0.28; S 2.19 0.72 -0.62; S 0.40 -2.28 -0.61; Zr 0.43 -0.29 -2.61; Zr -1.35 2.74 -1.63; Zr -3.23 -0.32 -1.64; S 0.54 3.89 -0.35; S -3.18 -2.50 -0.35; S -1.65 -1.38 -3.45; S 0.34 2.04 -3.52"}}, "clean_surface": {"band_edges_on_a_Γ_centred_3x3_mesh_from_the_vacuum_eV": {"r²SCAN+rVV10": [-6.8, -5.26], "HSE06+D3(BJ)": [-7.11, -5.08]}, "the_same_at_the_k_points_of_the_adatom's_runs,_which_can_miss_the_edges": {"r²SCAN+rVV10": [-6.8, -5.27], "HSE06+D3(BJ)": [-7.11, -5.08]}}, "free_atom": {"moment_muB": {"r²SCAN+rVV10": 3.0, "rev-vdW-DF2": 3.0, "PBEsol": 3.0, "HSE06+D3(BJ)": 3.0}}, "notes_on_the_results": {"doubts": ["In r²SCAN+rVV10 the saddle of the hop has partly filled or nearly touching levels, so the energy and moment there may depend on the cell and the k-mesh, and no polaron was sought.", "For the saddle of the hop, the program warned in HSE06+D3(BJ) of excitonic instability.", "For the saddle of the hop, the program warned in HSE06+D3(BJ) that the state's uneven filling of the k-points may be an artefact of exact exchange.", "In HSE06+D3(BJ) the saddle of the hop has partly filled or nearly touching levels, so the energy and moment there may depend on the cell and the k-mesh, and no polaron was sought."]}, "run_times": ["r²SCAN+rVV10 scan of a sheet's lattice constant in the DFT code (3 atoms): 15 s on 8 vCPUs (AMD EPYC).", "r²SCAN+rVV10 relaxation of a clean slab (48 atoms): 91 s on 16 vCPUs (AMD EPYC).", "search for sites and paths on the learned potential PET-MAD-S v1.6.0 (49 atoms): 141 s on 8 vCPUs (Intel Xeon).", "r²SCAN+rVV10 single points that steer the search in the DFT code, 4 runs (49 atoms): 16 to 20 s each on one H100.", "search for sites and paths on the learned potential PET-OMat-S v1.0.0, corrected to the DFT points so far, 4 runs (49 atoms): 101 to 381 s each on 8 vCPUs (AMD EPYC, Intel Xeon).", "r²SCAN+rVV10 points that settle a minimum, and its search for lower states, in the DFT code, 2 runs (49 atoms): 45 to 74 s each on one H100.", "r²SCAN+rVV10 points that settle a saddle, and its search for lower states, in the DFT code (49 atoms): 44 s on one H100.", "r²SCAN+rVV10 single point of a clean slab, with the search for lower states, in the DFT code (48 atoms): 91 s on 16 vCPUs (AMD EPYC).", "r²SCAN+rVV10 states of a free atom in the DFT code (1 atoms): 49 s on 8 vCPUs (AMD EPYC).", "r²SCAN+rVV10 single point of a clean slab, for its band edges, in the DFT code (48 atoms): 8 s on one H200.", "r²SCAN+rVV10 single points for the adatom's vibrations in the DFT code, 2 runs (49 atoms): 21 to 26 s each on one H100.", "rev-vdW-DF2 scan of a sheet's lattice constant in the DFT code (3 atoms): 20 s on 8 vCPUs (AMD EPYC).", "rev-vdW-DF2 relaxation of a clean slab, 2 runs (48 atoms): 13 to 60 s each on 16 vCPUs (AMD EPYC).", "rev-vdW-DF2 single point of a clean slab, with the search for lower states, in the DFT code (48 atoms): 45 s on 16 vCPUs (AMD EPYC).", "rev-vdW-DF2 states of a free atom in the DFT code (1 atoms): 31 s on 8 vCPUs (AMD EPYC).", "rev-vdW-DF2 points that settle a minimum, and its search for lower states, in the DFT code (49 atoms): 58 s on one H100.", "rev-vdW-DF2 points that settle a saddle, and its search for lower states, in the DFT code (49 atoms): 36 s on one H100.", "PBEsol scan of a sheet's lattice constant in the DFT code (3 atoms): 11 s on 8 vCPUs (AMD EPYC).", "PBEsol relaxation of a clean slab, 2 runs (48 atoms): 12 to 39 s each on 16 vCPUs (AMD EPYC).", "PBEsol single point of a clean slab, with the search for lower states, in the DFT code (48 atoms): 30 s on 16 vCPUs (AMD EPYC).", "PBEsol states of a free atom in the DFT code (1 atoms): 16 s on 8 vCPUs (AMD EPYC).", "PBEsol points that settle a minimum, and its search for lower states, in the DFT code (49 atoms): 31 s on one H100.", "PBEsol points that settle a saddle, and its search for lower states, in the DFT code (49 atoms): 62 s on one H100.", "HSE06+D3(BJ) single point of a clean slab, with the search for lower states, in the DFT code (48 atoms): 27 s on one H200.", "HSE06+D3(BJ) states of a free atom in the DFT code (1 atoms): 51 s on 8 vCPUs (AMD EPYC).", "HSE06+D3(BJ) single point of a clean slab, for its band edges, in the DFT code (48 atoms): 14 s on one H200.", "HSE06+D3(BJ) single points, with the search for lower states, in the DFT code (49 atoms): 70 s on one H100."]}